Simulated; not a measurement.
{"formula": "TaSbO4", "space_group": "P-1", "property": "effective masses", "method": {"name": "r²SCAN without spin–orbit coupling or phonons, as the bare bands' conductivity masses, averaged over each edge's carriers at 300 K", "program": "The DFT code and BoltzTraP2 26.3.1", "known_error": "In our tests against HSE06 with spin–orbit coupling, r²SCAN's mean masses were 8% off for the electrons of 12 semiconductors and 13% off for the holes of nine, which were mostly too light."}, "notes": ["A carrier's mass is the harmonic mean over directions.", "The distance to the next band is the least at one k-point, among the states within 0.1 eV of the edge.", "Spin–orbit coupling on its heavy atoms can change the masses markedly.", "Coordinates of k are in the reciprocal axes of the conventional cell.", "The remaining notes are on the crystal's structure and ground state.", "In a wide-gap oxide of Ti, V, Nb, Ta, Mo or W, the gap in r²SCAN is typically 0 to 15% below the measured edge of absorption, by our tests."], "values": {"electron_mass_mₑ": 2.4, "electron_masses_by_direction_mₑ": {"at 3° from c": 1.3, "at 7° from a": 2.6, "at 7° from the normal to the ac plane": 11}, "electron_density_of_states_mass_mₑ": 6.8, "effective_density_of_conduction_states_at_300_K_per_cm3": 4.4e+20, "conduction_bottom_at": "near k = (0.06, 0, 0)", "distance_to_the_next_conduction_band_eV": 0.01, "hole_mass_mₑ": 1.9, "hole_masses_by_direction_mₑ": {"at 8° from [101]": 0.93, "at 7° from the normal to the ac plane": 3.2, "at 22° from [10−1]": 5.6}, "hole_density_of_states_mass_mₑ": 3.6, "effective_density_of_valence_states_at_300_K_per_cm3": 1.7e+20, "valence_top_at": "near k = (−0.19, 0.01, 0.14)", "distance_to_the_next_valence_band_eV": 0.2}, "structure": {"cell": {"a": 5.707, "b": 7.686, "c": 7.833, "alpha": 103.25, "beta": 90.13, "gamma": 95.99}, "sites": [["Ta", "2i", 0.2274, 0.3414, 0.1964], ["Ta", "2i", 0.2268, 0.328, 0.6893], ["Sb", "2i", 0.187, 0.8866, 0.1288], ["Sb", "2i", 0.2949, 0.8542, 0.6269], ["O", "2i", 0.0281, 0.9048, 0.818], ["O", "2i", 0.0696, 0.8396, 0.3566], ["O", "2i", 0.0444, 0.533, 0.7702], ["O", "2i", 0.1775, 0.2763, 0.945], ["O", "2i", 0.2365, 0.354, 0.4595], ["O", "2i", 0.3986, 0.1095, 0.6427], ["O", "2i", 0.4259, 0.1324, 0.193], ["O", "2i", 0.4745, 0.5239, 0.217]], "relaxed_in": "r²SCAN", "starting_structure": "a guess, made by putting other elements into another crystal's structure, and relaxing or resizing it with learned potentials"}, "ground_state": {"method": "r²SCAN", "program": "dft", "energy_above_hull_meV_per_atom": 46, "magnetic_order": "none"}, "notes_on_the_results": {"notes": ["The remaining notes are on the crystal's structure and ground state.", "The crystal lies 46 meV per atom above another structure of this formula, one from the Materials Project in space group Pnna."]}, "run_times": {"this_property": ["r²SCAN single point with band energies, 6 runs (24 atoms, 36 k-points): from 12 s (bands at 2 k-points) to 59 s (bands at 320 k-points) on 16 vCPUs (Intel Xeon), summing to 3.5 min.", "BoltzTraP2, band interpolation and Boltzmann transport (24 atoms, 7 bands, 624 irreducible k-points): 10 s on 4 vCPUs (Intel Xeon).", "Together these used 57 vCPU-minutes."]}}